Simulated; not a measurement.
{"formula": "AgZn2AlSe4", "space_group": "I-42m", "property": "lattice thermal conductivity", "of": {"temperature_K": 600}, "method": {"name": "the phonons' Boltzmann equation with three-phonon, four-phonon and isotope scattering, and wave-like tunnelling between branches, on forces from r²SCAN", "program": "The DFT code, phono3py 4.13 and FourPhonon 1.3, with our own scripts for the force constants", "known_error": "In our tests near 300 K, some in PBEsol, crystals that were too anharmonic for this method or had imaginary modes came out at 0.3 to 4 times the measured value."}, "notes": ["The crystal is taken as perfectly ordered, and any mixing of its elements on one kind of site, as in a solid solution, would usually lower the conductivity, and greatly if their masses differ widely.", "Wavevectors q are in the reciprocal axes of the conventional cell.", "The remaining notes are on the crystal's structure and ground state.", "r²SCAN puts Cu's and Ag's filled d levels too high, so such a compound's gap is typically 0.6 to 1.1 eV too narrow, and can close."], "caution": "Some of these results are doubtful; see the notes after them.", "values": {"conductivity_W_per_m_K": null}, "structure": {"cell": {"a": 5.813, "c": 11.202}, "sites": [["Ag", "2a", 0, 0, 0], ["Zn", "4d", 0, 0.5, 0.25], ["Al", "2b", 0, 0, 0.5], ["Se", "8i", 0.2328, 0.2328, 0.3714]], "relaxed_in": "r²SCAN", "starting_structure": "a calculated one, made by putting other elements into a structure from the Materials Project or the Crystallography Open Database and relaxing it with the learned potential PET-OMat"}, "ground_state": {"method": "r²SCAN", "program": "dft", "energy_above_hull_meV_per_atom": 10, "magnetic_order": "none"}, "notes_on_the_results": {"notes": ["The conductivity isn't settled, since in displacements as large as thermal motion's at 600 K the cubic forces are 30.3% of the harmonic ones, and we trust force constants of the lattice at rest only up to 30%. Its phonons' widths are on average 5.0% of their frequencies. The fitted force constants give no imaginary phonon.", "The solution itself came to 1.37 W/(m K), as a mean over directions. That and the figures below may be far off, and count as no values. In our tests, crystals that were too anharmonic mostly came out at 0.4 to 0.9 times their measured conductivities, but CuI at 4 times. The force constants were fitted to the forces in 140 randomly displaced supercells, with Born charges found by perturbation theory with r²SCAN.", "By direction, the solution came to 1.42 W/(m K) in the plane of a and b, and 1.26 along c.", "The heat capacity is 1.72 MJ/(m³ K). In displacements as large as classical thermal motion's, the cubic forces are 30% of the harmonic ones. The strongest bonds set that figure, which says little of a loosely held atom. Over all the modes, most of which carry little heat, the phonons' widths are on average 5.0% of their frequencies, and would be 3.0% without four-phonon scattering. Four-phonon collisions make 35% of the scattering of those that carry the heat.", "Half of the heat is carried by phonons below 27 cm⁻¹, and nine tenths below 94, in a spectrum that reaches 383 and whose widest gap runs from 231 to 347. Half is carried by free paths of over 27 nm, in modes that hold 0.40% of the heat capacity. Half is carried by phonons that are faster than 1.9 km/s, and half by those that live longer than 12 ps. These medians follow whichever modes still carry the heat, so more scattering can raise them.", "By frequency, in steps of 20 cm⁻¹ from zero, the shares of the heat are 30, 33, 10, 11, 7 and 4%, with 5% above 120. By branch, counted from the lowest at each wavevector, the first 6 carry 32, 22, 13, 6, 6 and 3%, and the other 18 together 17%.", "These are the 8 modes with the largest shares of the heat on this mesh of 1,210 wavevectors, each with its number of equivalent wavevectors, its frequency, speed and lifetime, and their joint share: branch 1 at q = (1/11, 0, 0), ×4, 12 cm⁻¹, 2.3 km/s, 130 ps, 7.0%; branch 2 at q = (1/11, 0, 0), ×4, 13 cm⁻¹, 2.3 km/s, 99 ps, 5.6%; branch 1 at q = (1/11, 0, 1/5), ×8, 13 cm⁻¹, 1.6 km/s, 88 ps, 4.7%; branch 3 at q = (1/11, 0, 0), ×4, 21 cm⁻¹, 4.0 km/s, 23 ps, 3.7%; branch 3 at q = (0, 0, 1/5), ×2, 23 cm⁻¹, 3.8 km/s, 38 ps, 3.5%; branch 1 at q = (1/11, 1/11, 1/5), ×8, 17 cm⁻¹, 1.7 km/s, 48 ps, 2.5%; branch 1 at q = (1/11, 1/11, 0), ×4, 13 cm⁻¹, 1.7 km/s, 94 ps, 2.4%; branch 3 at q = (1/11, 0, 1/5), ×8, 33 cm⁻¹, 3.7 km/s, 8.8 ps, 2.3%. The modes nearest Γ also stand for the longer waves that the mesh misses, so their shares, and those of the lowest frequencies, depend on the mesh. The four-phonon rates are sampled at random, so the lifetime and share of a mode that is scattered mostly that way can be far off.", "It would be 55% higher without four-phonon scattering, the same with one isotope of each element, and 1% lower by relaxation times, which treat every collision as resisting the flow. Tunnelling between modes gives 12% of it, or 0.16 W/(m K), which is left out of the shares of the heat above. Our own correction for the longest sound waves, which phono3py's mesh samples poorly, gives 14% of the conductivity. In grains of 100 nm, whose walls scatter every phonon, it is 0.97 W/(m K), or 71% as much. Of the heat in those grains, tunnelling aside, half is carried below 42 cm⁻¹ and nine tenths below 110, and the lowest three branches carry 53%. With the bulk crystal's tunnelling, the conductivity within such a grain is 1.03 W/(m K) along a, 1.03 along b and 0.87 along c. Tunnelling isn't calculated again for the mean values without four-phonon scattering, with one isotope of each element and in grains, but is held at 0.16 W/(m K).", "By the fitted force constants, the lowest optical mode at Γ is 46 cm⁻¹, moving the atoms mostly perpendicular to c, with 45% of its kinetic energy on Ag, 32% on Se and 23% on Zn; and the lowest mode of the waves that double the cell, at q = (1/2, 1/2, 0), is 39 cm⁻¹, moving the atoms mostly perpendicular to c, with 62% of its kinetic energy on Ag and 34% on Se. Under 40 cm⁻¹ the fit can be off by tens of cm⁻¹, and can hide a weak instability.", "At 600 K its phonons are strongly damped. Heat then also shifts their frequencies, which is left out, and can change the value by a third or more.", "A separate calculation of its harmonic spectrum, by frozen waves, found no imaginary mode at its own wavevectors."]}, "run_times": {"this_property": ["Drawing of randomly displaced supercells: 2 s on 4 vCPUs (AMD EPYC).", "r²SCAN single point, 80 runs: from 10 s (32 atoms, 12 k-points) to 34 s (40 atoms, 12 k-points) on 16 vCPUs, summing to 21 min.", "r²SCAN single point, 64 runs: from 17 s (24 atoms, 9 k-points) to 44 s (40 atoms, 6 k-points) on 4 vCPUs (AMD EPYC), summing to 31 min.", "r²SCAN DFPT permittivity and Born charges with their ground state (8 atoms, 75 k-points, 7×7×7 k-mesh for the density and further k-points of its own for the field's response): 2.0 min on 4 vCPUs (AMD EPYC).", "phono3py and FourPhonon, phonon Boltzmann transport with three-phonon scattering and randomly sampled four-phonon processes, after a fit of force constants to given forces (8 atoms, 1,210 three-phonon q-points): 2.8 min on 16 vCPUs (AMD EPYC).", "Together these used 8.5 vCPU-hours."]}}